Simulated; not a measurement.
{"formula": "ZrTiCu4", "space_group": "P4/mmm", "property": "orbital make-up of the electronic states", "method": {"name": "r²SCAN, with Löwdin's projections of the states", "program": "our DFT code", "known_error": "In our tests on 61 crystals, our DFT code and VASP agreed within 0.05 eV on a centre and 1 point on a share nine times in ten, but another choice of orbitals often changes a share by 10 to 60% of itself, and typically moves a centre by 0.1 eV, or by 0.3 for an early metal's d and 0.7 for a metal's p."}, "notes": ["Our DFT code projects the states on free atoms' orbitals, made orthogonal by Löwdin's method, and our own script averages over energy, so counts and shares are approximate.", "A shell's centre is the mean energy of the middle 80% of its filled states, over all its element's atoms, and its marks are the means around their 10% and 90% points. Its count includes its share of the bonds, so a formally empty shell has one too.", "Energies are from the Fermi level, and states are counted down to −12 eV, or −17 for Zr 4d and Ti 3d. A shell may have gaps between its marks, so its centre is a mean and needn't be a level. Weight in a distant band can pull a mark far out, and the centre too.", "Densities of states are of both spins, and are converged to about 5%, except beside narrow peaks and in dips. Those at the Fermi level are averaged over about 0.1 eV, so beside a steep edge they take in its tail.", "The rest of the states lies in shells that aren't named, such as most elements' outer s, or in no orbital, as between the atoms. Most metals' empty p shells aren't projected on, so their neighbours' counts and shares take in part of that weight.", "The remaining notes are on the crystal's structure and ground state.", "r²SCAN can give a metal moments that are too large, or that the real one lacks, and can choose the wrong order."], "caution": "The crystal's structure or ground state is in some doubt; see the notes after the results.", "structure": {"cell": {"a": 3.193, "c": 8.366}, "sites": [["Zr", "1a", 0, 0, 0], ["Ti", "1d", 0.5, 0.5, 0.5], ["Cu", "2g", 0, 0, 0.3359], ["Cu", "2h", 0.5, 0.5, 0.1933]], "relaxed_in": "r²SCAN", "starting_structure": "a calculated one from the Alexandria database"}, "values": {"filled_shells": {"Zr 4d": {"electrons_per_atom": 3.3, "centre_eV": -2.4, "lower_mark_eV": -5.1, "upper_mark_eV": -0.4}, "Ti 3d": {"electrons_per_atom": 3.0, "centre_eV": -2.17, "lower_mark_eV": -4.9, "upper_mark_eV": -0.4}, "Cu 3d": {"electrons_per_atom": 9.7, "centre_eV": -3.67, "lower_mark_eV": -4.7, "upper_mark_eV": -2.7}}, "states_at_the_fermi_level_per_eV_per_atom": 0.37, "mean_states_per_eV_per_atom_in_ranges_from_the_fermi_level": {"−1.5 to 0 eV": 0.48, "−0.3 to 0 eV": 0.36, "0 to 0.3 eV": 0.4, "0 to 1.5 eV": 0.9}, "shares_at_the_fermi_level_percent": {"Zr 4d": 42, "Ti 3d": 30, "Cu 3d": 11, "the rest": 17}, "states_at_the_fermi_level_per_eV_per_atom_of_its_element": {"Zr 4d": 0.92, "Ti 3d": 0.67, "Cu 3d": 0.061}}, "ground_state": {"method": "r²SCAN", "program": "our DFT code", "energy_above_hull_meV_per_atom": 63, "magnetic_order": "ferromagnetic", "kind_of_order_is_decided_in_this_method": false}, "notes_on_the_results": {"notes": ["Within 1.5 eV of the Fermi level the density of states, per eV and atom and averaged over about 0.1 eV, is highest (1.33) at +1.10 eV. Within 1.5 eV of the Fermi level it is lowest (0.32) at −0.30 eV.", "The remaining notes are on the crystal's structure and ground state.", "The magnetic order is undecided, since the lowest states are too close to rank with confidence."]}, "run_times": {"this_property": ["Our DFT code, r²SCAN single point with density of states (6 atoms, 605 k-points, 3,528-point k-mesh for the density of states, spin-polarised): 28 s on 16 vCPUs (AMD EPYC)."]}}